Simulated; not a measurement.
{"formula": "ZnMn4F10", "space_group": "R-3m", "property": "orbital make-up of the electronic states", "method": {"name": "r²SCAN+U (U = 1.7 eV on Mn), with Löwdin's projections of the states", "program": "our DFT code", "known_error": "In our tests on eleven compounds of Cr to Ni, VASP's U, which acts on other orbitals than our DFT code's, gave the d states 1 to 9 points more of the valence edge, in one made the lowest empty state another band's, and moved the d states' centre up by up to 0.4 eV and the anion's p down by up to 0.6 in the five where those were compared, while another choice of orbitals often changes a share by 10 to 60% of itself."}, "notes": ["Our DFT code projects the states on free atoms' orbitals, made orthogonal by Löwdin's method, and our own script averages over energy, so counts and shares are approximate.", "A shell's centre is the mean energy of the middle 80% of its filled states, over all its element's atoms, and its marks are the means around their 10% and 90% points. Its count includes its share of the bonds, so a formally empty shell has one too.", "What a shell has below the lowest energy that is counted, as in the 2s bands of N, O and F, is left out, so its count can be short.", "In our tests against measurement (in arXiv:1505.05245 and arXiv:2007.11150), r²SCAN put the d states of Zn and Cd 1.6 to 3.2 eV too high.", "Energies are from the valence-band top, and states are counted down to −12 eV, or −17 for Zn 3d. A shell may have gaps between its marks, so its centre is a mean and needn't be a level. Weight in a distant band can pull a mark far out, and the centre too.", "The U lowers the filled states of the shell that it acts on and raises the empty ones, so these figures depend on its size.", "The shares of the highest filled and the lowest empty state are means over any states that are degenerate with them. Those within 0.3 eV can differ, since a flatter band nearby can outweigh that state.", "The remaining notes are on the crystal's structure and ground state.", "In our tests on five chlorides and bromides, the gap in r²SCAN with a U was up to 1.5 eV too narrow. We have tested no fluoride, whose gap may be several eV too narrow.", "r²SCAN+U can choose the wrong magnetic order, or give one to a crystal that really has none."], "caution": "Some of these results are doubtful; see the notes after them.", "structure": {"cell": {"a": 3.644, "c": 44.204}, "sites": [["Zn", "3a", 0, 0, 0], ["Mn", "6c", 0, 0, 0.2006], ["Mn", "6c", 0, 0, 0.398], ["F", "6c", 0, 0, 0.0475], ["F", "6c", 0, 0, 0.1497], ["F", "6c", 0, 0, 0.2516], ["F", "6c", 0, 0, 0.3484], ["F", "6c", 0, 0, 0.449]], "relaxed_in": "r²SCAN+U (U = 1.7 eV on Mn)", "starting_structure": "a calculated one from the Alexandria database"}, "values": {"filled_shells": {"Zn 3d": {"electrons_per_atom": 10.0, "centre_eV": -4.42, "lower_mark_eV": -5.7, "upper_mark_eV": -2.6}, "Mn 3d": {"electrons_per_atom": 5.1, "centre_eV": -1.41, "lower_mark_eV": -4.5, "upper_mark_eV": -0.2}, "F 2p": {"electrons_per_atom": 5.7, "centre_eV": -3.95, "lower_mark_eV": -5.6, "upper_mark_eV": -1.8}}, "shares_within_0.3_eV_of_the_valence_band_top_percent": {"Mn 3d": 68, "F 2p": 31, "the rest": 1}, "shares_within_0.3_eV_of_the_conduction_band_bottom_percent": {"F 2p": 5, "the rest": 95}, "shares_of_the_highest_filled_state_percent": {"Mn 3d": 67, "F 2p": 32, "the rest": 1}, "shares_of_the_lowest_empty_state_percent": {"F 2p": 3, "the rest": 97}}, "ground_state": {"method": "r²SCAN+U", "program": "our DFT code", "energy_above_hull_meV_per_atom": 50, "magnetic_order": "antiferromagnetic"}, "notes_on_the_results": {"notes": ["The rest of the states lies in shells that aren't named, such as most elements' outer s, or in no orbital, as between the atoms. At the conduction-band bottom it is so large that the named shells are a poor description. Most metals' empty p shells aren't projected on, so their neighbours' counts and shares take in part of that weight.", "The remaining notes are on the crystal's structure and ground state.", "In rougher runs, whose k-points may differ, another magnetic order lies only 2.5 meV per Mn above the one that is given, and has a gap in r²SCAN+U that is about 0.4 eV narrower."]}, "run_times": {"this_property": ["Our DFT code, r²SCAN+U single point with density of states (30 atoms, 196 k-points, 2,025-point k-mesh for the density of states, spin-polarised): 6.4 min on 16 vCPUs (AMD EPYC)."]}}